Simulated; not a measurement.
{"formula": "RbTi2(PO4)3", "space_group": "R-3c", "property": "relaxed structure and ground state", "method": {"name": "r²SCANh", "program": "dft", "in_general": "The crystal is relaxed with density functional theory in a plane-wave PAW code, using r²SCANh, a hybrid of r²SCAN with a tenth of exact exchange, with spin. DFT starts from a learned potential's guess (PET-MAD or PET-OMat) where that lies near the starting structure, and from the starting structure too where the guess goes far. A few collinear magnetic orders are tried wherever a moment survives, and the relaxation keeps the starting symmetry unless such an order lowers it. All this is at 0 K, for perfectly ordered crystals, without zero-point energy, spin–orbit coupling, a Hubbard U or long-range dispersion forces. Here r²SCAN relaxes each crystal first and searches its magnetic orders. r²SCANh then relaxes it again on a coarser k-mesh, and its energy is corrected to the usual mesh by the change that r²SCAN shows between the two. That leaves an error of about 2 meV per atom in an insulator, and up to 20 in a metal. Where both functionals give a crystal no moments and a gap of over 0.15 eV, and r²SCAN shows that the coarser mesh displaces its structure, that is corrected in the same way."}, "structure": {"cell": {"a": 8.31, "c": 23.588}, "sites": [["Rb", "6b", 0, 0, 0], ["Ti", "12c", 0, 0, 0.1512], ["P", "18e", 0.2796, 0, 0.25], ["O", "36f", 0.0312, 0.2009, 0.8979], ["O", "36f", 0.0654, 0.2119, 0.1995]], "relaxed_in": "r²SCANh", "starting_structure": "a measured one from the Crystallography Open Database", "before_relaxation": {"space_group": "R-3c", "cell": {"a": 8.29, "c": 23.53}, "sites": [["Rb", "6b", 0, 0, 0], ["Ti", "12c", 0, 0, 0.1514], ["P", "18e", 0.2804, 0, 0.25], ["O", "36f", 0.0304, 0.2008, 0.8982], ["O", "36f", 0.0657, 0.2126, 0.1993]]}}, "values": {"volume_Å3_per_atom": 13.06, "density_g_per_cm3": 3.29, "band_gap_eV": 4.13, "least_direct_gap_eV": 4.16, "magnetic_order": "none"}, "measured": ["Measured at 295 K: a = 8.290 Å and c = 23.530 Å (Duhlev, Acta Crystallographica C, 1994; COD 2010095). The relaxed volume is 0.7% larger. In the measured cell, the relaxed fractional coordinates put every atom within 0.01 Å of its measured place."], "notes_on_the_results": {"notes": ["Relaxed RbTi₂(PO₄)₃: space group R-3c, 36 atoms in the primitive cell, 13.06 Å³ per atom, 3.29 g/cm³", "Neighbours: Rb has 12 O (6 at 2.87 and 6 at 3.38 Å) [6 more O at 4.01 Å]. Ti has 6 O (3 at 1.93 and 3 at 1.94 Å) [TiO₆ octahedron, angles 87 to 97°]. P has 4 O at 1.53 Å. O1 has 1 P at 1.53 Å, 1 Ti at 1.94 Å (P–O–Ti 160°) and 1 Rb at 2.87 Å. O2 has 1 P at 1.53 Å, 1 Ti at 1.93 Å (P–O–Ti 144°) and 1 Rb at 3.38 Å. The shortest Rb–Ti distance is 3.57 Å and Rb–P 3.60 Å.", "Formation energy: −2.823 eV per atom, from bcc Rb (space group Im-3m), hcp Ti (space group P6_3/mmc), black P (space group Cmce; measured enthalpies usually start from red P or else from white P, which lies higher) and O₂ molecules.", "Magnetism: no moments.", "r²SCAN had relaxed the crystal to 13.18 Å³ per atom.", "Band gap (r²SCANh): 4.13 eV, indirect, from Γ to a point near k = (0, 0, 0.9). At their nearest, the two edges' k-points lie 0.24 Å⁻¹ apart. The least direct gap is 4.16 eV, at a point near k = (0, 0, 0.63). On this structure r²SCAN's gap is 3.22 eV, and its least direct gap is 3.25 eV. Here k is in the reciprocal axes of the conventional cell."]}, "run_times": {"this_calculation": ["The learned potential PET-MAD, first guess at the structure, which DFT may not use (36 atoms): 12 s on 4 vCPUs (Intel Xeon).", "r²SCAN single point, 2 runs (36 atoms): 11 s (2×2×2 k-mesh) and 21 s (25 k-points, spin-polarised) on 4 vCPUs (AMD EPYC).", "r²SCAN single point, 2 runs (36 atoms, 108 k-points): 7 to 9 s each on 16 vCPUs (AMD EPYC).", "r²SCAN relaxation (36 atoms, 25 k-points, 6 steps): 12 s on 16 vCPUs (AMD EPYC).", "r²SCANh relaxation (36 atoms, 2×2×2 k-mesh, 6 steps): 30 s on 16 vCPUs (AMD EPYC).", "r²SCAN single point with band energies, 2 runs (36 atoms, 25 k-points): 4 s (bands at 11 k-points) and 13 s (bands at 36 k-points) on 16 vCPUs (AMD EPYC).", "r²SCAN single point with band energies (36 atoms, 25 k-points, bands at 7 k-points): 13 s on 4 vCPUs (AMD EPYC).", "r²SCANh single point with band energies (36 atoms, 16 k-points, bands at 4 k-points): 33 s on 16 vCPUs (AMD EPYC).", "Together these used 33 vCPU-minutes."]}}